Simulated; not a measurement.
{"solid": "RhSi", "about": "A candidate conductor for atomic layer deposition. It was relaxed from a database's structure, with no shaking. No other forms were searched, so this needn't be the lowest or the usual one.", "method": "Plane-wave PAW DFT, with no Hubbard U or spin–orbit coupling. rev-vdW-DF2 made the structures, and the other functionals are single points on those. Each energy had a search for lower electronic states, and is extrapolated to no smearing. optB88-vdW is close kin to rev-vdW-DF2, so their agreement shows little, and RPBE has no dispersion, which leaves layered and molecular crystals strained or unbound. Every functional's thermal terms come from rev-vdW-DF2's harmonic phonons (by phonopy), at a fixed volume, with no electronic, magnetic or configurational entropy. Melting, sublimation and other changes of phase are ignored.", "lab_check": "Against 26 measured enthalpies of formation of silicides and aluminides, the mean absolute error was 0.032 eV an atom (5.9% of the mean size) in rev-vdW-DF2, 0.046 (8.6%) in r²SCAN+rVV10, 0.049 (9.1%) in optB88-vdW and 0.026 (4.8%) in RPBE. In rev-vdW-DF2, 226 differences between them of over 0.1 eV an atom (0.29 on average) were 15% off, and 100% had the right sign. So rev-vdW-DF2 met our pass mark (0.07 eV an atom and 15%, with differences under 50% off and 85% right in sign). Other solids weren't checked.", "formation_in_eV_an_atom": {"from": "solid Rh and solid Si", "static_energy": {"rev-vdW-DF2": -0.78, "r²SCAN+rVV10": -0.848, "optB88-vdW": -0.715, "RPBE": -0.793}, "agreement_on_that": "The methods agree on the sign, and range over 0.13 eV an atom, or 17% of their mean.", "enthalpy_at_298_K": {"rev-vdW-DF2": -0.781, "r²SCAN+rVV10": -0.85, "optB88-vdW": -0.716, "RPBE": -0.794}, "free_energy_at_200_°C": {"rev-vdW-DF2": -0.78, "r²SCAN+rVV10": -0.849, "optB88-vdW": -0.715, "RPBE": -0.793}, "free_energy_at_300_°C": {"rev-vdW-DF2": -0.78, "r²SCAN+rVV10": -0.848, "optB88-vdW": -0.715, "RPBE": -0.793}, "free_energy_at_400_°C": {"rev-vdW-DF2": -0.78, "r²SCAN+rVV10": -0.848, "optB88-vdW": -0.715, "RPBE": -0.793}}, "in_rev-vdW-DF2": {"space_group": "Pnma (62)", "volume_in_Å³_an_atom": 13.83, "shortest_distances_in_Å": {"Rh–Rh": 2.851, "Rh–Si": 2.422, "Si–Si": 2.687}, "structure": {"cell": {"a_Å": 5.57, "b_Å": 3.107, "c_Å": 6.393, "alpha": 90.0, "beta": 90.0, "gamma": 90.0}, "fractional_positions": "Si 0.6854 0.2500 0.9427; Si 0.3146 0.7500 0.0573; Si 0.1854 0.2500 0.5573; Si 0.8146 0.7500 0.4427; Rh 0.5025 0.2500 0.2975; Rh 0.4975 0.7500 0.7025; Rh 0.0025 0.2500 0.2025; Rh 0.9975 0.7500 0.7975"}, "phonons": {"atoms_in_the_supercell": 64, "highest_in_cm⁻¹_with_no_LO–TO_splitting": 421, "zero_point_energy_in_eV_an_atom": 0.045, "entropy_at_298_K_in_J/K_a_mole_of_formula_units": 50.7}}, "relaxed_in_each_other_functional": {"r²SCAN+rVV10": {"volume_changes_by_percent": -2.0}, "optB88-vdW": {"volume_changes_by_percent": 1.7}, "RPBE": {"volume_changes_by_percent": 2.2}}, "run_times": ["rev-vdW-DF2 relaxation of a crystal (8 atoms): 11 s on 16 vCPUs (AMD EPYC).", "rev-vdW-DF2 single point, with a search for lower electronic states (8 atoms): 15 s on 16 vCPUs (AMD EPYC).", "r²SCAN+rVV10 single point, with a search for lower electronic states (8 atoms): 59 s on 16 vCPUs (AMD EPYC).", "optB88-vdW single point, with a search for lower electronic states (8 atoms): 21 s on 16 vCPUs (AMD EPYC).", "RPBE single point, with a search for lower electronic states (8 atoms): 14 s on 16 vCPUs (AMD EPYC).", "rev-vdW-DF2 forces for phonopy's finite displacements, in the DFT code (64 atoms): 438 s on 16 vCPUs (AMD EPYC).", "r²SCAN+rVV10 relaxation of a crystal (8 atoms): 11 s on 16 vCPUs (AMD EPYC).", "optB88-vdW relaxation of a crystal (8 atoms): 11 s on 16 vCPUs (AMD EPYC).", "RPBE relaxation of a crystal (8 atoms): 15 s on 16 vCPUs (AMD EPYC)."]}